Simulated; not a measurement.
{"material": "amorphous Si₆₉Zr₁₇Ba₁₄ oxide", "family": "silicate glasses and oxynitrides", "design": {"base": "Si", "second": "Zr", "second_percent": 17, "third": "Ba", "third_percent": 14, "fourth": null, "fourth_percent": 0, "nitrogen": 0}, "nominal_atomic_percent": {"Ba": 4.9, "O": 65.03, "Si": 24.13, "Zr": 5.94}, "method": "One cell of this glass, which learned potentials quenched from the melt and DFT then relaxed. One cell's values scatter about the glass's. Springs kept the hot anions from pairing. So fast a quench leaves more disorder than a real glass has, and the composition may really crystallise or unmix. VASP then calculated the cells in r²SCAN+rVV10 at one k-point, without spin. A cell counts as relaxed if no force is over 0.15 eV/Å. A learned potential proposes how the ions follow a strain or a field, and directions in which it slides are pinned. That can leave one cell's modulus a fifth too high. The moduli are Voigt's averages, an upper bound. Neighbours are counted within 1.32 times the cation's usual distance to its three nearest anions, and their means are over the cations. The mean bond length averages each kind of bond's median. The formation energy is from the elements' crystals and molecules, whose runs had their own cutoff and k-meshes, with no correction. The electrons' responses are plain r²SCAN's. The spectrum is of independent electrons on a finer mesh, with the empty bands raised by HSE06's shift. Tauc's line is fitted where α is 30,000 to 200,000 per cm, and no gap is given where it ends well below the cells' lowest transitions. The index is at 633 nm, from ε∞ in a finite field, with that spectrum's dispersion.", "check_against_measurements": {"summary": "Against measurements on dense films and bulk glasses of oxides and oxynitrides, this method's mean error, and its root-mean-square error in a change, were: density 1% low and 5% (45 cases); Young's modulus 18% low and 21% (29 cases); index 1% high and 3% (34 cases); dielectric constant κ 3% low and 37% (76 cases); Tauc gap 13% low and 23% (31 cases, and 1 with no value). Over amorphous materials of all sorts, they were 1% high and 2% for 50 bond lengths, and 1% high and 13% for 53 coordination numbers. No formation energy or thermal conductivity was compared.", "properties": {"density": {"bar": "met", "least_change_taken_as_resolved": "12%"}, "Young's modulus": {"bar": "missed, with an error in a change of 21% (23% among films), against a bar of 11% and 64% for predicting no change", "least_change_taken_as_resolved": "26%"}, "refractive index": {"bar": "missed, with an error in a change of 4.1% among films, against a bar of 3.5% and 19% for predicting no change", "least_change_taken_as_resolved": "7%"}, "dielectric constant κ": {"bar": "missed, with an error in a change of 37% (45% among films), against a bar of 15% and 90% for predicting no change", "least_change_taken_as_resolved": "57%"}, "Tauc gap": {"bar": "missed, with an error in a change of 23%, against a bar of 9% and 39% for predicting no change", "least_change_taken_as_resolved": "26%"}, "mean bond length": {"bar": "missed, with an error in a change of 2.7% among films, against a bar of 2% and 22% for predicting no change", "least_change_taken_as_resolved": "4%"}, "mean coordination number": {"bar": "missed, with an error in a change of 13% (15% among films), against a bar of 10% and 69% for predicting no change", "least_change_taken_as_resolved": "17%"}}}, "atoms_in_the_cell": {"Ba": 5, "O": 65, "Si": 24, "Zr": 6}, "density_g_per_cm3": 3.391, "youngs_modulus_gpa": 57.723, "mean_coordination": 4.886, "mean_bond_length_angstrom": 2.031, "formation_energy_ev_per_atom": -3.134, "static_dielectric_constant": 8.336, "refractive_index": 1.657, "tauc_gap_ev": 5.432, "bulk_modulus_gpa": 42.274, "shear_modulus_gpa": 22.682, "electronic_dielectric_constant": 2.695, "hse06_gap_between_levels_at_gamma_ev": 5.384, "failures": [], "structure_from_the_learned_potential": {"cubic_cell_side_angstrom": 11.351, "positions_angstrom": {"Ba": [[6.012, 11.065, 3.232], [7.35, 3.606, 8.859], [2.067, 0.184, 0.662], [1.702, 3.428, 3.342], [6.487, 3.63, 2.39]], "O": [[4.29, 9.5, 10.404], [10.258, 0.291, 4.379], [3.779, 7.017, 8.116], [9.793, 3.885, 8.779], [2.125, 6.531, 5.277], [0.838, 1.424, 5.641], [7.38, 8.402, 8.307], [10.815, 3.63, 6.137], [5.277, 1.412, 1.482], [9.613, 7.688, 3.793], [8.948, 1.16, 2.187], [1.903, 2.629, 10.434], [7.591, 8.851, 2.562], [2.84, 6.047, 2.736], [8.651, 0.85, 9.397], [7.117, 11.247, 0.089], [8.653, 10.676, 7.46], [0.636, 7.684, 8.223], [1.26, 10.458, 4.308], [6.321, 10.605, 8.846], [3.379, 10.908, 2.764], [2.564, 4.736, 0.535], [5.14, 8.75, 6.814], [7.79, 8.745, 11.112], [3.022, 8.518, 3.766], [0.053, 10.405, 6.621], [9.944, 2.844, 11.208], [0.867, 9.596, 10.588], [4.8, 0.712, 10.355], [10.284, 7.901, 0.21], [7.975, 6.731, 1.239], [7.932, 1.835, 6.948], [3.876, 3.101, 4.346], [9.84, 10.625, 0.062], [5.644, 7.23, 10.185], [7.77, 9.155, 5.045], [1.731, 0.379, 9.021], [2.407, 8.977, 7.07], [5.201, 4.871, 8.752], [5.604, 8.393, 1.135], [10.005, 2.921, 3.776], [6.215, 0.075, 6.058], [0.349, 4.769, 10.543], [7.066, 2.351, 11.186], [1.226, 2.763, 7.879], [3.959, 10.762, 8.056], [3.415, 7.257, 0.365], [3.638, 4.432, 6.696], [10.8, 5.355, 4.319], [0.3, 1.424, 2.359], [7.249, 6.715, 4.269], [6.929, 1.909, 4.351], [5.012, 5.308, 1.406], [3.65, 2.548, 8.593], [9.274, 5.407, 10.844], [2.549, 4.864, 9.115], [10.11, 9.375, 9.263], [6.996, 6.004, 6.918], [10.417, 1.347, 7.518], [3.707, 10.461, 5.359], [8.408, 4.554, 5.193], [5.573, 2.704, 6.494], [0.718, 7.408, 3.233], [10.338, 5.927, 1.871], [5.747, 4.792, 4.952]], "Si": [[10.652, 9.319, 10.834], [9.488, 6.532, 0.618], [8.066, 8.076, 3.922], [10.687, 6.612, 3.293], [1.858, 4.278, 10.506], [0.117, 2.323, 6.821], [3.842, 4.158, 8.312], [6.0, 1.116, 0.103], [0.236, 11.262, 5.263], [2.147, 1.92, 8.933], [2.216, 7.134, 3.783], [3.567, 5.862, 1.247], [4.83, 10.722, 9.422], [7.113, 5.549, 5.397], [6.662, 1.624, 5.877], [3.824, 9.734, 6.804], [4.7, 8.08, 11.153], [4.648, 3.716, 5.567], [8.933, 0.869, 7.799], [7.21, 8.166, 1.122], [10.211, 4.162, 10.261], [9.922, 4.092, 4.877], [2.815, 10.126, 4.01], [10.244, 1.395, 3.138]], "Zr": [[5.742, 7.004, 8.233], [8.914, 1.183, 0.181], [2.103, 6.858, 7.273], [0.737, 9.687, 8.361], [7.018, 9.708, 6.773], [8.099, 10.006, 9.671]]}}, "structure_relaxed_by_dft": {"cubic_cell_side_angstrom": 11.302, "positions_angstrom": {"Ba": [[5.987, 11.046, 3.203], [7.378, 3.645, 8.826], [2.01, 0.18, 0.65], [1.664, 3.379, 3.316], [6.577, 3.654, 2.343]], "O": [[4.235, 9.451, 10.338], [10.167, 0.264, 4.36], [3.753, 7.005, 8.124], [9.848, 3.854, 8.728], [2.102, 6.462, 5.269], [0.832, 1.387, 5.587], [7.327, 8.394, 8.288], [10.76, 3.592, 6.111], [5.261, 1.465, 1.491], [9.615, 7.678, 3.757], [8.825, 1.155, 2.196], [1.874, 2.604, 10.389], [7.575, 8.824, 2.538], [2.924, 5.971, 2.769], [8.628, 0.851, 9.364], [7.065, 11.212, 0.082], [8.612, 10.633, 7.421], [0.623, 7.637, 8.222], [1.229, 10.386, 4.236], [6.268, 10.597, 8.79], [3.367, 10.831, 2.705], [2.598, 4.658, 0.579], [5.099, 8.718, 6.764], [7.759, 8.714, 11.074], [3.032, 8.455, 3.779], [0.035, 10.322, 6.572], [9.9, 2.861, 11.19], [0.869, 9.533, 10.546], [4.734, 0.712, 10.331], [10.229, 7.869, 0.243], [7.895, 6.681, 1.221], [7.938, 1.853, 6.911], [3.813, 3.056, 4.368], [9.827, 10.608, 0.107], [5.623, 7.2, 10.172], [7.762, 9.123, 5.028], [1.718, 0.368, 8.985], [2.377, 8.912, 7.019], [5.206, 4.858, 8.741], [5.546, 8.399, 1.144], [9.947, 2.901, 3.752], [6.189, 0.109, 6.031], [0.369, 4.777, 10.562], [7.028, 2.362, 11.106], [1.273, 2.75, 7.805], [3.905, 10.729, 8.005], [3.372, 7.204, 0.381], [3.633, 4.442, 6.693], [10.751, 5.325, 4.302], [0.238, 1.386, 2.319], [7.234, 6.694, 4.218], [6.923, 1.947, 4.324], [5.07, 5.304, 1.34], [3.664, 2.531, 8.577], [9.223, 5.402, 10.752], [2.557, 4.84, 9.113], [10.05, 9.352, 9.245], [6.958, 6.001, 6.873], [10.417, 1.311, 7.509], [3.666, 10.445, 5.317], [8.354, 4.528, 5.165], [5.58, 2.738, 6.48], [0.767, 7.306, 3.149], [10.247, 5.862, 1.859], [5.693, 4.794, 4.899]], "Si": [[10.602, 9.286, 10.815], [9.415, 6.501, 0.607], [8.061, 8.056, 3.893], [10.659, 6.567, 3.258], [1.867, 4.252, 10.498], [0.139, 2.295, 6.779], [3.848, 4.143, 8.303], [5.95, 1.141, 0.1], [0.215, 11.177, 5.215], [2.155, 1.904, 8.891], [2.245, 7.059, 3.777], [3.597, 5.808, 1.258], [4.774, 10.688, 9.374], [7.066, 5.536, 5.352], [6.656, 1.654, 5.852], [3.776, 9.696, 6.753], [4.645, 8.046, 11.116], [4.616, 3.713, 5.546], [8.918, 0.868, 7.768], [7.147, 8.131, 1.116], [10.199, 4.16, 10.225], [9.869, 4.067, 4.857], [2.796, 10.065, 3.963], [10.145, 1.368, 3.121]], "Zr": [[5.71, 6.976, 8.218], [8.868, 1.188, 0.189], [2.078, 6.786, 7.271], [0.73, 9.633, 8.327], [6.971, 9.687, 6.732], [8.037, 9.966, 9.625]]}}, "run_times": ["melt and quench on the learned potential PET-MAD-S 1.6 (with VASP's single points, to correct its pressure), 6 runs (100 to 103 atoms): 5,910 to 16,957 s each on 4 vCPUs (AMD EPYC).", "r²SCAN+rVV10 relaxation in VASP, 6 runs (100 to 103 atoms): 210 to 1,277 s each on 16 vCPUs (AMD EPYC, Intel Xeon).", "r²SCAN response to a field in VASP, 4 runs (100 atoms): 1,305 to 2,478 s each on 16 vCPUs (AMD EPYC, Intel Xeon).", "r²SCAN response to a field in VASP (again, by damped steps, as the Born charges had missed their sum rule) (100 atoms): 3,129 s on 16 vCPUs (AMD EPYC).", "r²SCAN+rVV10 force constants in VASP, 4 runs (100 atoms): 407 to 631 s each on 16 vCPUs (AMD EPYC, Intel Xeon).", "r²SCAN+rVV10 elastic constants in VASP, 6 runs (100 to 103 atoms): 548 to 2,102 s each on 16 vCPUs (AMD EPYC).", "HSE06 levels in VASP, 4 runs (100 atoms): 208 to 404 s each on 16 vCPUs (AMD EPYC, Intel Xeon).", "r²SCAN optical spectrum in VASP, 4 runs (100 atoms): 624 to 1,015 s each on 16 vCPUs (AMD EPYC, Intel Xeon)."]}